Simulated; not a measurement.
{"formula": "Mo3Si", "space_group": "Pm-3n", "property": "relaxed structure and ground state", "method": {"name": "vdW-DF3-opt2", "program": "VASP 6.6.1", "in_general": "The crystal is relaxed with density functional theory in VASP, a plane-wave PAW code, using vdW-DF3-opt2, a nonlocal van der Waals functional, with spin. DFT starts from a learned potential's guess (PET-MAD or PET-OMat) where that lies near the starting structure, and from the starting structure too where the guess goes far. A few collinear magnetic orders are tried wherever a moment survives, and the relaxation keeps the starting symmetry unless such an order lowers it. All this is at 0 K, for perfectly ordered crystals, without zero-point energy, spin–orbit coupling or a Hubbard U. VASP gives the energies, forces and stresses, and our own optimiser moves the atoms and the cell, with the stress corrected for the finite cutoff."}, "structure": {"cell": {"a": 4.886}, "sites": [["Mo", "6c", 0.25, 0, 0.5], ["Si", "2a", 0, 0, 0]], "relaxed_in": "vdW-DF3-opt2", "starting_structure": "a measured one from the Crystallography Open Database", "before_relaxation": {"space_group": "Pm-3n", "cell": {"a": 4.889}, "sites": [["Mo", "6c", 0.25, 0, 0.5], ["Si", "2a", 0, 0, 0]]}}, "values": {"volume_Å3_per_atom": 14.58, "density_g_per_cm3": 8.99, "formation_energy_eV_per_atom": -0.308, "band_gap_eV": 0.0, "magnetic_order": "none"}, "measured": ["Measured at an unlisted temperature: a = 4.889 Å (Dopovidi Akademii Nauk Ukrains'koi RSR, Seriya A: Fiziko-Tekhnichni ta Matematichni Nauki, page 553, 1970; COD 1539541). The relaxed volume is 0.2% smaller."], "notes_on_the_results": {"notes": ["Relaxed Mo₃Si: space group Pm-3n, 8 atoms in the primitive cell, 14.58 Å³ per atom, 8.99 g/cm³", "Neighbours: Mo has 10 Mo (2 at 2.44 and 8 at 2.99 Å) and 4 Si at 2.73 Å. Si has 12 Mo at 2.73 Å [icosahedron].", "Formation energy: −0.308 eV per atom, from bcc Mo (space group Im-3m) and Si (space group Fd-3m).", "Magnetism: no moments. No lower state came from starting with parallel spins.", "Band gap (vdW-DF3-opt2): none, so it is a metal. The density of states at the Fermi level, averaged over about 0.1 eV, is 0.43 per eV per atom."]}, "run_times": {"this_calculation": ["VASP, vdW-DF3-opt2 single point, 4 runs (8 atoms): from 20 s (256 k-points, light settings) to 41 s (256 k-points, spin-polarised, light settings) on 16 vCPUs (Intel Xeon), summing to 2.1 min.", "The learned potential PET-OMat, finite-difference Hessian to precondition DFT's relaxation (8 atoms): 10 s on 4 vCPUs (AMD EPYC).", "VASP, vdW-DF3-opt2 relaxation (8 atoms, 256 k-points, 3 steps): 79 s on 16 vCPUs (Intel Xeon).", "VASP, vdW-DF3-opt2 single point with band energies (8 atoms, 500 k-points, bands at 72 k-points): 57 s on 16 vCPUs (AMD EPYC).", "Together these used 71 vCPU-minutes."]}}